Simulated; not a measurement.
{"formula": "Hf5Ga2Sb", "space_group": "I4/mcm", "property": "plasma frequency and Fermi velocity", "method": {"name": "r²SCAN", "program": "The DFT code and BoltzTraP2 26.3.1", "known_error": "In our tests on 28 metals, its plasma frequencies missed the measured ones by 13% in the median and were mostly too high, most of all in the magnets Fe and FeSn, at 1.7 and 2.6 times the measured."}, "notes": ["BoltzTraP2 interpolated the bands from 1195 irreducible k-points. The sums over the Fermi surface are at 300 K, without spin–orbit coupling. The plasma frequency is Drude's, unscreened. All electrons are taken to have one mean free path λ, which isn't calculated. Correlations that make electrons heavier are left out."], "values": {"plasma_frequency_eV": 2.92, "rms_fermi_velocity_1e5_m_per_s": 2.78, "resistivity_times_mean_free_path_1e-16_ohm_m2": 17.3, "lowest_plasma_frequency_eV": 2.32, "highest_plasma_frequency_eV": 3.18, "resistivity_times_mean_free_path_along_best_axis_1e-16_ohm_m2": 15.2, "resistivity_times_mean_free_path_along_worst_axis_1e-16_ohm_m2": 23.8}, "structure": {"cell": {"a": 7.16, "c": 12.46}, "sites": [["Hf", "4c", 0, 0, 0], ["Hf", "16l", 0.1576, 0.6576, 0.1497], ["Ga", "8h", 0.3626, 0.8626, 0], ["Sb", "4a", 0, 0, 0.25]], "relaxed_in": "r²SCAN", "starting_structure": "a calculated one from the Alexandria database"}, "ground_state": {"method": "r²SCAN", "program": "dft", "energy_above_hull_meV_per_atom": 36, "magnetic_order": "none"}, "notes_on_the_results": {"notes": ["The plasma frequency is 3.18 eV in the ab plane and 2.32 along c, with a root mean square of 2.92. On their own k-mesh, these sums have 0.84 states per eV and atom at the Fermi level.", "The resistivity times λ is 15.2 × 10⁻¹⁶ Ω m² in the ab plane and 23.8 along c, with a harmonic mean of 17.3."]}, "run_times": {"this_property": ["r²SCAN single point with band energies, 9 runs (16 atoms, 144 k-points): from 20 s (bands at 30 k-points) to 4.1 min (bands at 1,195 k-points) on 16 vCPUs (Intel Xeon), summing to 13 min.", "BoltzTraP2, band interpolation and Boltzmann transport, 5 runs (16 atoms, 12 bands): from 4 s (30 irreducible k-points) to 13 s (1,195 irreducible k-points) on 4 vCPUs (Intel Xeon), summing to 30 s.", "Together these used 3.6 vCPU-hours."]}}